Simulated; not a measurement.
{"formula": "Ni2RhTe6", "space_group": "P-31m", "property": "surface energy and work function", "of": {"face": "(1 0 -1 2)", "termination": "half a plane of Te, with half a plane of Te at 0.82 Å, Ni at 1.20 Å, half a plane of Te at 1.64 Å and Rh at 2.00 Å beneath it as cut"}, "method": {"name": "r²SCAN+rVV10 on a slab", "program": "dft", "known_error": "In our r²SCAN tests, work functions were 0.2 eV too low on average and up to 0.7 (37 faces of 16 crystals), and five elements' mean surface energies within 21% of measurement; compounds' are untested."}, "notes": ["The slab has no spin, so any moment that Ni would take up at the face is left out.", "The surface stress is rough: in our test on one face of a metal, it went from 0.8 to 1.9 N/m with the mesh and the thickness.", "Layers, chains or molecules can stay where the learned potential left them, with forces under the limit, so the outer atoms' moves are unsure.", "The cut isn't flat, but goes round some atoms.", "The cut breaks 4.6 Ni–Te (2.58 Å) bonds per nm², for the two new faces together.", "The slab is bare and stoichiometric. A learned potential (PET-OMat) chose its cut and starting positions, from which r²SCAN+rVV10 relaxed it. A reconstruction may have been missed, and no other thickness was tried.", "The values leave out spin–orbit coupling."], "structure": {"cell": {"a": 6.748, "c": 5.298}, "sites": [["Ni", "2c", "1/3", "2/3", 0], ["Rh", "1a", 0, 0, 0], ["Te", "6k", 0.3398, 0, 0.2454]], "relaxed_in": "r²SCAN+rVV10", "starting_structure": "a calculated one from the Alexandria database", "slab": {"atoms": 45, "thickness_A": 12.1, "surface_cell": {"a": 6.75, "b": 12.83, "gamma": 90.0}}}, "values": {"surface_energy_J_per_m2": 0.58, "work_function_eV": 4.83, "tensile_surface_stress_averaged_over_directions_N_per_m": 0.6, "outer_atoms_move_out_from_slab_middle_A": {"Te": -0.35}}, "ground_state": {"method": "r²SCAN+rVV10", "program": "dft", "energy_above_hull_meV_per_atom": 0, "magnetic_order": "none"}, "notes_on_the_results": {"notes": ["Another cut of this face gives 0.62 J/m²."]}, "run_times": {"this_property": ["The learned potential PET-OMat, first guess at the structure, which DFT may not use (9 atoms): 8 s on 4 vCPUs (AMD EPYC).", "The learned potential PET-OMat, screening and relaxations of candidate slabs, 3 runs (at most 112 atoms): from 66 s (1 face) to 3.3 min (13 faces) on 16 vCPUs (AMD EPYC), summing to 5.8 min.", "r²SCAN+rVV10 relaxation in a fixed cell, 4 runs (cell with vacuum): from 43 s (27 atoms, 36 k-points, 5 steps) to 8.2 min (45 atoms, 18 k-points, 14 steps) on 16 vCPUs (Intel Xeon), summing to 15 min.", "r²SCAN+rVV10 single point, 7 runs: from 13 s (9 atoms, 1,053 k-points) to 5.5 min (45 atoms, 45 k-points, cell with vacuum) on 16 vCPUs (Intel Xeon), summing to 15 min.", "Together these used 9.5 vCPU-hours.", "These runs were for 4 cuts of its faces together."]}}